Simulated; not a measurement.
{"formula": "BiCoSe", "space_group": "P2_13", "property": "point defect", "of": {"defect": "interstitial H"}, "method": {"name": "HSE06 supercell at one k-point, with the atoms held where r²SCAN left them after a search in PBEsol, and corrected for its size", "program": "VASP 6.6.1, with our DFT code for the band gap and the permittivities, and pydefect 0.10.1 for the correction", "known_error": "Hydrogen's levels were 0.09 eV from measured ones on average in eight semiconductors."}, "notes": ["Charges from +1 to −1 were calculated, in a supercell of 48 atoms whose images lie 10.6 Å apart. There, at one mean-value k-point, away from Γ, VASP relaxed eleven defect structures with PBEsol, and then, with r²SCAN, the best at each charge that the defect held. A relaxation stops, often at its first step in the second functional, once it is predicted to gain under 4 meV more in the first or 8 meV in the second, and that gain is counted. One that runs out of steps may have up to 50 meV left. The size correction (after Kumagai and Oba) uses a static permittivity of 35, from our DFT code's perturbation theory with r²SCAN. That functional gives this crystal a direct gap of only 0.54 eV, so the permittivity is a rough one, from a coarse k-mesh that avoids the points of high symmetry.", "HSE06 may make the gap of a non-magnetic compound of Co far too wide, as it does pyrite's by over 1 eV, so levels may lie nearer one edge or both than is given.", "The remaining notes are on the crystal's structure and ground state.", "Without spin–orbit coupling, the gap in r²SCAN of a compound of Pb, Bi or Po can be far wider than the real one, as it is in PbTe and Bi₂Te₃.", "With spin–orbit coupling a gap in r²SCAN is usually too narrow, so it needn't be nearer the real one than the gap without.", "r²SCAN puts the magnetic metals Cr, Fe and Co too low in energy beside many of their compounds, so this crystal's energy above the hull may be too high."], "caution": "Some of these results are doubtful; see the notes after them.", "structure": {"cell": {"a": 6.133}, "sites": [["Bi", "4a", 0.3658, 0.3658, 0.3658], ["Co", "4a", 0.0172, 0.0172, 0.0172], ["Se", "4a", 0.6257, 0.6257, 0.6257]], "relaxed_in": "r²SCAN", "starting_structure": "a calculated one from the Alexandria database"}, "values": {"host_band_gap_eV": 0.82, "stable_charges": null, "transition_levels": null}, "ground_state": {"method": "r²SCAN", "program": "our DFT code", "energy_above_hull_meV_per_atom": 115, "magnetic_order": "none"}, "notes_on_the_results": {"notes": ["VASP then ran HSE06 on two of the defect's structures and on the perfect cell, with the atoms held. Those are the states that were stable in r²SCAN or might become so, and the hybrid hasn't tested any other charge. The valence-band top is the perfect cell's highest level, moved by r²SCAN's step from its k-point to the true top, and the gap of 0.8 eV is HSE06's by our DFT code. These values leave out spin–orbit coupling, which narrows the ground state's gap by 0.11 eV.", "The defect seems to be neutral at every Fermi level, with no level found in the gap. No positive state was found to be stable in the gap. No negative state was found to be stable in the gap.", "Counting from the valence-band top, the study from r²SCAN's energies, in the same gap, has (+1/0) shallow, about 0.035 eV from the conduction-band bottom by a hydrogen-like model.", "At a charge of 0, with one unpaired electron, it has 1 Co at 1.47 Å.", "At a charge of 0 the host's own atoms have taken moments in the hybrid, which the runs without spin lack. That can make it far too stable, so these levels and energies can't be trusted.", "In our runs such a defect very seldom keeps an odd electron at every Fermi level, so another stable charge and its level may well have been missed. Only its likeliest places were calculated, so a lower one may have been missed. Only the nearest neighbours are listed, so longer bonds may be left out.", "The remaining notes are on the crystal's structure and ground state.", "Learned potentials relaxed some other structures of this formula and put them higher, and DFT didn't calculate them, so one may still be lower."]}, "run_times": {"this_property": ["Our DFT code, HSE06 single point with band energies (12 atoms, 54 k-points, bands at 3 k-points): 2.3 min on 16 vCPUs (Intel Xeon).", "Our DFT code, HSE06 single point (12 atoms, 54 k-points): 58 s on 16 vCPUs (Intel Xeon).", "Our DFT code, r²SCAN single point with band energies (12 atoms, 5×5×5 k-mesh, bands at 4 k-points): 24 s on 4 vCPUs (Intel Xeon).", "Our DFT code, r²SCAN DFPT permittivity and Born charges with their ground state (12 atoms, 32 k-points): 28 min on 4 vCPUs (Intel Xeon).", "Our DFT code, r²SCAN DFPT Γ-point phonons with their ground state (12 atoms, 32 k-points): 23 min on 16 vCPUs (Intel Xeon).", "pydefect, finite-size charge corrections, 12 runs: 2 to 3 s each on 4 vCPUs (AMD EPYC), summing to 32 s.", "Its runs, timed or not, include those on the perfect crystal, and the semilocal search for the defect's structures."]}}